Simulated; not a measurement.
{"formula": "Sc6IrTe2", "space_group": "P-62m", "property": "shifts of the vibrations at Γ with pressure", "method": {"name": "harmonic modes at Γ, from force constants by displacements in r²SCAN, in cells with 2% less and more volume, with the shape and atoms relaxed, in the same magnetic order", "program": "The DFT code, with our own scripts for the modes and their slopes", "known_error": "In our only test on a metal, Sb, the slope was nearly twice the measured one, while in 14 insulators without moments, half of 62 measured slopes, all under 10 cm⁻¹ per GPa, were met within 0.4."}, "notes": ["A Grüneisen parameter is −d ln ν/d ln V, and a slope is that times the frequency over the bulk modulus, both at zero pressure and 0 K.", "A line whose frequency is imaginary or zero is given no shift.", "In our tests, two codes' Grüneisen parameters differed by up to 0.15 for lines above 170 cm⁻¹, and mostly by up to 0.4 for those from 90 to 150, and none under 90 was compared. For a line near 90 cm⁻¹ that pressure softens fast, they were −5.9 and −4.4.", "A negative frequency is an imaginary one.", "The k-points can move a metal's low modes far: in our tests a denser mesh raised one by half in one metal, and made a large imaginary one real in another.", "The values leave out spin–orbit coupling."], "caution": "Some of these results are doubtful; see the notes after them.", "structure": {"cell": {"a": 7.748, "c": 3.832}, "sites": [["Sc", "3f", 0.3873, 0, 0], ["Sc", "3g", 0.7597, 0, 0.5], ["Ir", "1a", 0, 0, 0], ["Te", "2d", "1/3", "2/3", 0.5]], "relaxed_in": "r²SCAN", "starting_structure": "a calculated one from the Materials Cloud three-dimensional crystals database, as copied in the data set Massive Atomic Diversity"}, "values": {"highest_mode_slope_cm-1_per_GPa": null, "highest_mode_gruneisen_parameter": null, "least_gruneisen_parameter_of_modes_from_50_cm-1": null, "modes": [{"frequency_cm-1": -60, "symmetry": "E′", "allowed_in": "Raman and infrared", "gruneisen_parameter": null, "slope_cm-1_per_GPa": null, "kinetic_energy_and_motion": "Ir 63%, Sc 29%"}, {"frequency_cm-1": 94, "symmetry": "A1″", "allowed_in": "neither Raman nor infrared", "gruneisen_parameter": null, "slope_cm-1_per_GPa": null, "kinetic_energy_and_motion": "Te 100%"}, {"frequency_cm-1": 94, "symmetry": "A2″", "allowed_in": "infrared", "gruneisen_parameter": null, "slope_cm-1_per_GPa": null, "kinetic_energy_and_motion": "Ir 48%, Te 48%"}, {"frequency_cm-1": 98, "symmetry": "E′", "allowed_in": "Raman and infrared", "gruneisen_parameter": null, "slope_cm-1_per_GPa": null, "kinetic_energy_and_motion": "Te 71%, Sc 23%"}, {"frequency_cm-1": 131, "symmetry": "E′", "allowed_in": "Raman and infrared", "gruneisen_parameter": null, "slope_cm-1_per_GPa": null, "kinetic_energy_and_motion": "Sc 54%, Te 45%"}, {"frequency_cm-1": 140, "symmetry": "A2′", "allowed_in": "neither Raman nor infrared", "gruneisen_parameter": null, "slope_cm-1_per_GPa": null, "kinetic_energy_and_motion": "Sc 100%; stretches Sc–Te"}, {"frequency_cm-1": 149, "symmetry": "A2″", "allowed_in": "infrared", "gruneisen_parameter": null, "slope_cm-1_per_GPa": null, "kinetic_energy_and_motion": "Sc 65%, Ir 25%"}, {"frequency_cm-1": 162, "symmetry": "E″", "allowed_in": "Raman", "gruneisen_parameter": null, "slope_cm-1_per_GPa": null, "kinetic_energy_and_motion": "Sc 100%"}, {"frequency_cm-1": 162, "symmetry": "A1′", "allowed_in": "Raman", "gruneisen_parameter": null, "slope_cm-1_per_GPa": null, "kinetic_energy_and_motion": "Sc 100%"}, {"frequency_cm-1": 176, "symmetry": "E′", "allowed_in": "Raman and infrared", "gruneisen_parameter": null, "slope_cm-1_per_GPa": null, "kinetic_energy_and_motion": "Sc 66%, Te 34%; stretches Sc–Te"}, {"frequency_cm-1": 195, "symmetry": "E″", "allowed_in": "Raman", "gruneisen_parameter": null, "slope_cm-1_per_GPa": null, "kinetic_energy_and_motion": "Sc 100%; stretches Sc–Te"}, {"frequency_cm-1": 195, "symmetry": "E′", "allowed_in": "Raman and infrared", "gruneisen_parameter": null, "slope_cm-1_per_GPa": null, "kinetic_energy_and_motion": "Sc 97%"}, {"frequency_cm-1": 199, "symmetry": "A2″", "allowed_in": "infrared", "gruneisen_parameter": null, "slope_cm-1_per_GPa": null, "kinetic_energy_and_motion": "Sc 93%; stretches Sc–Te"}, {"frequency_cm-1": 201, "symmetry": "A2′", "allowed_in": "neither Raman nor infrared", "gruneisen_parameter": null, "slope_cm-1_per_GPa": null, "kinetic_energy_and_motion": "Sc 100%; stretches Sc–Te"}, {"frequency_cm-1": 231, "symmetry": "E′", "allowed_in": "Raman and infrared", "gruneisen_parameter": null, "slope_cm-1_per_GPa": null, "kinetic_energy_and_motion": "Sc 93%"}, {"frequency_cm-1": 270, "symmetry": "A1′", "allowed_in": "Raman", "gruneisen_parameter": null, "slope_cm-1_per_GPa": null, "kinetic_energy_and_motion": "Sc 100%"}], "bulk_modulus_GPa": 78, "percent_change_of_axes_for_1_percent_of_volume": {"a": 0.3, "c": 0.39}}, "ground_state": {"method": "r²SCAN", "program": "dft", "energy_above_hull_meV_per_atom": 8, "magnetic_order": "ferromagnetic", "kind_of_order_is_decided_in_this_method": false}, "notes_on_the_results": {"notes": ["If it's really a metal, free electrons largely hide the infrared lines.", "An imaginary frequency means that in r²SCAN the crystal would distort along that vibration. Moving the atoms along the vibration at 60i cm⁻¹ would lower the space group to Amm2, or further, depending on how its components are combined.", "No shift counts as a value, since the structure is unstable as calculated.", "Its harmonic spectrum, by frozen waves, has a mode of 72i cm⁻¹ at M, so the crystal may distort at 0 K, and all of this is for the undistorted structure. r²SCAN can invent an imaginary mode in a magnetic metal: in our test it gave a stable ferromagnet (hcp Co) a large one, in two programs.", "The remaining notes are on the crystal's structure and ground state.", "The magnetic order is undecided, since the lowest states are too close to rank with confidence. DFT often gives a metal weak moments that the real one lacks, so this one's may not be real."]}, "run_times": {"this_property": ["r²SCAN relaxation in a fixed cell, 5 runs (9 atoms, 637 k-points, spin-polarised): from 26 s (1 step) to 56 s (4 steps) on 16 vCPUs (AMD EPYC), summing to 3.2 min.", "r²SCAN finite-difference Γ-point phonons with their ground state, 3 runs (9 atoms, 637 k-points, spin-polarised): 8.8 to 13 min each on 16 vCPUs (AMD EPYC), summing to 31 min.", "Together these used 9.1 vCPU-hours."]}}